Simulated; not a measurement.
{"material": "amorphous C₄₃Si₃₆H₂₁ at 2.476 g/cm³", "family": "covalent amorphous films", "design": {"base": "C", "second": "Si", "second_percent": 36, "third": "H", "third_percent": 21, "fourth": null, "fourth_percent": 0, "packing": 101}, "nominal_atomic_percent": {"C": 43.0, "H": 21.0, "Si": 36.0}, "method": "One cell of this glass, which learned potentials quenched from the melt and DFT then relaxed. One cell's values scatter about the glass's. Springs hindered gas molecules from forming while it was hot, and where there is Si they also hinder any O from bonding to C or H. The density is an input. So fast a quench leaves far more dangling bonds than a real film has, and the composition may really crystallise or unmix. VASP then calculated the cells in r²SCAN+rVV10 at one k-point, without spin. A cell counts as relaxed if no force is over 0.15 eV/Å. A learned potential proposes how the ions follow a strain or a field, and directions in which it slides are pinned. That can leave one cell's modulus a fifth too high. The moduli are Voigt's averages, an upper bound. Neighbours are counted within 0.4 Å of the sum of their covalent radii but not across four-membered rings, and their means are over the atoms other than hydrogen. The mean bond length averages each kind of bond's median, and leaves out bonds to hydrogen. The formation energy is from the elements' crystals and molecules, whose runs had their own cutoff and k-meshes, with no correction. The electrons' responses are plain r²SCAN's. The spectrum is of independent electrons on a finer mesh, with the empty bands raised by HSE06's shift. The index is at 633 nm, from ε∞ in a finite field, with that spectrum's dispersion. A defect's absorption can pull a cell's index below √ε∞.", "check_against_measurements": {"summary": "Against measurements on deposited films, at their measured densities, this method's mean error, and its root-mean-square error in a change, were: Young's modulus 15% high and 31% (9 cases, and 4 with no value); index 31% high and 76% (10 cases, and 7 with no value); dielectric constant κ 4% low and 23% (13 cases, and 1 with no value). Over amorphous materials of all sorts, they were 1% high and 2% for 50 bond lengths, and 1% high and 13% for 53 coordination numbers. The index did no better than predicting no change. No formation energy or thermal conductivity was compared.", "properties": {"Young's modulus": {"bar": "missed, with an error in a change of 31%, against a bar of 22% and 143% for predicting no change", "least_change_taken_as_resolved": "37%"}, "dielectric constant κ": {"bar": "missed, with an error in a change of 23%, against a bar of 15% and 40% for predicting no change", "least_change_taken_as_resolved": "27%"}, "mean bond length": {"bar": "missed, with an error in a change of 2.7% among films, against a bar of 2% and 22% for predicting no change", "least_change_taken_as_resolved": "4%"}, "mean coordination number": {"bar": "missed, with an error in a change of 13% (15% among films), against a bar of 10% and 69% for predicting no change", "least_change_taken_as_resolved": "17%"}}, "failed": {"refractive index": "an error in a change of 76%, against a bar of 3.5% and 18% for predicting no change"}}, "atoms_in_the_cell": {"C": 49, "H": 24, "Si": 41}, "density_g_per_cm3": 2.476, "youngs_modulus_gpa": 231.239, "mean_coordination": 3.978, "mean_bond_length_angstrom": 1.904, "formation_energy_ev_per_atom": 0.081, "pressure_gpa": -6.543, "bulk_modulus_gpa": 116.386, "shear_modulus_gpa": 98.916, "hse06_gap_between_levels_at_gamma_ev": 0.206, "failures": ["It gave no response to a field. Its gap in r²SCAN is under 0.25 eV, which is too narrow for a finite field."], "structure_from_the_learned_potential": {"cubic_cell_side_angstrom": 10.577, "positions_angstrom": {"C": [[3.896, 5.059, 0.86], [5.736, 7.702, 8.203], [7.066, 4.347, 0.425], [5.996, 7.186, 0.606], [9.666, 3.802, 2.121], [1.846, 2.874, 9.236], [5.071, 4.784, 8.853], [1.409, 3.945, 4.081], [7.104, 3.167, 3.207], [9.462, 9.807, 3.488], [3.502, 5.131, 8.56], [5.116, 2.077, 1.085], [8.781, 7.811, 7.118], [0.685, 7.243, 5.325], [6.866, 2.374, 8.709], [8.404, 7.886, 5.64], [5.208, 9.94, 5.831], [0.047, 9.952, 6.153], [7.008, 7.504, 3.156], [8.771, 6.674, 9.997], [0.978, 5.602, 10.53], [4.66, 4.568, 3.747], [8.312, 9.17, 1.052], [9.328, 2.197, 5.211], [7.92, 5.069, 7.968], [9.588, 2.601, 6.747], [2.493, 10.42, 10.108], [5.543, 9.827, 2.701], [0.231, 0.906, 0.928], [4.306, 1.858, 4.06], [7.985, 6.429, 2.564], [7.915, 1.42, 0.714], [3.288, 7.763, 10.182], [5.749, 10.042, 10.195], [9.545, 3.263, 9.702], [8.587, 0.006, 8.627], [8.971, 4.828, 5.057], [0.636, 8.249, 1.212], [0.696, 5.08, 7.572], [1.54, 0.785, 3.939], [6.18, 3.751, 5.993], [2.8, 8.48, 7.207], [2.49, 10.187, 4.428], [2.959, 10.306, 0.994], [3.038, 2.947, 6.256], [1.77, 4.795, 2.89], [4.647, 6.581, 5.936], [3.569, 7.4, 2.615], [0.558, 8.221, 8.683]], "H": [[1.597, 4.522, 4.994], [7.59, 8.592, 5.493], [2.358, 2.308, 1.802], [0.049, 2.341, 7.003], [7.744, 10.419, 7.93], [2.208, 9.274, 3.897], [2.735, 3.056, 9.844], [3.647, 6.359, 5.545], [3.406, 2.066, 6.806], [2.352, 0.534, 6.98], [6.296, 9.947, 5.726], [5.344, 0.045, 9.356], [4.988, 0.132, 6.585], [0.42, 0.672, 8.625], [7.673, 2.306, 2.862], [9.563, 7.045, 7.193], [1.62, 7.444, 4.803], [3.306, 7.756, 3.613], [4.182, 2.393, 0.62], [3.635, 4.013, 0.718], [6.247, 1.565, 8.311], [0.351, 6.273, 4.97], [0.399, 7.553, 2.036], [7.628, 1.115, 1.721]], "Si": [[9.496, 4.551, 6.85], [2.315, 3.962, 7.658], [9.98, 8.618, 4.96], [2.415, 2.365, 4.503], [6.629, 2.561, 0.045], [4.577, 3.277, 5.235], [0.541, 4.212, 9.343], [10.222, 0.562, 4.69], [4.656, 8.345, 6.678], [5.557, 5.374, 0.104], [9.804, 9.323, 7.786], [2.596, 8.418, 1.235], [7.662, 6.94, 8.295], [0.011, 7.24, 10.198], [5.194, 8.236, 9.914], [7.724, 3.33, 4.954], [6.418, 3.953, 7.825], [7.572, 9.305, 2.817], [5.812, 5.464, 4.972], [5.381, 7.882, 2.324], [4.439, 10.556, 4.198], [1.216, 7.099, 7.215], [7.876, 4.56, 2.119], [7.673, 10.357, 10.351], [7.867, 7.341, 0.881], [8.39, 4.807, 9.757], [10.092, 3.665, 4.058], [5.281, 2.906, 2.849], [1.243, 1.117, 9.762], [4.743, 6.201, 7.753], [2.341, 8.883, 9.036], [7.954, 6.376, 4.514], [1.95, 9.898, 6.236], [0.595, 4.848, 1.629], [2.855, 5.931, 10.165], [1.775, 0.95, 1.993], [4.879, 0.156, 1.157], [8.708, 1.972, 8.382], [3.458, 5.48, 2.617], [9.561, 2.317, 0.813], [10.05, 9.722, 1.608]]}}, "structure_relaxed_by_dft": {"cubic_cell_side_angstrom": 10.577, "positions_angstrom": {"C": [[3.9, 5.068, 0.866], [5.738, 7.694, 8.2], [7.06, 4.339, 0.417], [6.007, 7.185, 0.625], [9.659, 3.793, 2.119], [1.867, 2.888, 9.257], [5.077, 4.788, 8.86], [1.408, 3.943, 4.087], [7.105, 3.135, 3.205], [9.457, 9.816, 3.482], [3.493, 5.129, 8.558], [5.106, 2.074, 1.073], [8.793, 7.825, 7.13], [0.69, 7.23, 5.314], [6.873, 2.362, 8.682], [8.413, 7.898, 5.646], [5.189, 9.96, 5.835], [0.051, 9.948, 6.155], [7.007, 7.493, 3.151], [8.779, 6.663, 10.0], [0.974, 5.621, 10.542], [4.678, 4.559, 3.732], [8.322, 9.168, 1.05], [9.32, 2.204, 5.214], [7.911, 5.069, 7.964], [9.608, 2.608, 6.751], [2.471, 10.428, 10.148], [5.546, 9.825, 2.709], [0.23, 0.91, 0.917], [4.276, 1.856, 4.039], [8.0, 6.411, 2.567], [7.904, 1.418, 0.7], [3.301, 7.761, 10.192], [5.76, 10.03, 10.195], [9.55, 3.267, 9.703], [8.61, 0.013, 8.638], [8.97, 4.835, 5.061], [0.642, 8.263, 1.218], [0.71, 5.09, 7.573], [1.521, 0.786, 3.948], [6.172, 3.762, 5.983], [2.804, 8.475, 7.207], [2.477, 10.163, 4.404], [2.929, 10.307, 0.986], [3.033, 2.94, 6.252], [1.765, 4.792, 2.886], [4.649, 6.58, 5.923], [3.575, 7.406, 2.626], [0.562, 8.241, 8.694]], "H": [[1.579, 4.517, 5.013], [7.593, 8.607, 5.497], [2.36, 2.33, 1.804], [0.08, 2.37, 7.005], [7.764, 10.434, 7.93], [2.182, 9.259, 3.859], [2.763, 3.084, 9.856], [3.652, 6.352, 5.52], [3.416, 2.05, 6.785], [2.383, 0.528, 6.966], [6.282, 10.023, 5.763], [5.361, 0.04, 9.351], [4.903, 0.138, 6.59], [0.432, 0.694, 8.626], [7.695, 2.277, 2.881], [9.557, 7.033, 7.209], [1.634, 7.394, 4.781], [3.328, 7.777, 3.627], [4.153, 2.371, 0.625], [3.621, 4.023, 0.726], [6.263, 1.549, 8.267], [0.324, 6.259, 4.976], [0.392, 7.567, 2.045], [7.596, 1.117, 1.706]], "Si": [[9.491, 4.56, 6.856], [2.323, 3.943, 7.66], [9.996, 8.614, 4.96], [2.406, 2.362, 4.505], [6.617, 2.556, 0.017], [4.572, 3.274, 5.223], [0.548, 4.233, 9.356], [10.219, 0.565, 4.706], [4.682, 8.347, 6.675], [5.562, 5.379, 0.107], [9.818, 9.329, 7.79], [2.597, 8.385, 1.248], [7.661, 6.939, 8.292], [0.009, 7.251, 10.209], [5.208, 8.228, 9.92], [7.714, 3.324, 4.957], [6.412, 3.944, 7.815], [7.582, 9.308, 2.813], [5.83, 5.473, 4.954], [5.383, 7.878, 2.329], [4.423, 10.551, 4.191], [1.219, 7.1, 7.2], [7.863, 4.525, 2.123], [7.685, 10.355, 10.35], [7.879, 7.339, 0.899], [8.384, 4.802, 9.753], [10.089, 3.675, 4.057], [5.276, 2.891, 2.838], [1.225, 1.171, 9.776], [4.742, 6.185, 7.744], [2.354, 8.846, 9.025], [7.967, 6.389, 4.529], [1.947, 9.895, 6.223], [0.567, 4.884, 1.641], [2.856, 5.925, 10.174], [1.768, 0.977, 2.008], [4.919, 0.154, 1.158], [8.723, 1.975, 8.378], [3.46, 5.483, 2.626], [9.545, 2.321, 0.814], [10.05, 9.728, 1.609]]}}, "run_times": ["melt and quenches on learned NEPs in LAMMPS, and an anneal on PET-MAD-S 1.6, 6 runs (114 to 116 atoms): 4,704 to 4,871 s each on 4 vCPUs (AMD EPYC).", "r²SCAN+rVV10 relaxation in VASP, 6 runs (114 to 116 atoms): 306 to 558 s each on 16 vCPUs (AMD EPYC).", "r²SCAN response to a field in VASP, with no result, 2 runs: 52 to 77 s each on 16 vCPUs (AMD EPYC, Intel Xeon).", "r²SCAN+rVV10 elastic constants in VASP, 6 runs (114 to 116 atoms): 592 to 1,131 s each on 16 vCPUs (AMD EPYC, Intel Xeon).", "HSE06 levels in VASP, 4 runs (114 to 116 atoms): 85 to 640 s each on 16 vCPUs (AMD EPYC, Intel Xeon).", "r²SCAN optical spectrum in VASP, 4 runs (114 to 116 atoms): 251 to 632 s each on 16 vCPUs (AMD EPYC, Intel Xeon).", "r²SCAN response to a field in VASP, 2 runs (114 atoms): 562 to 631 s each on 16 vCPUs (Intel Xeon).", "r²SCAN+rVV10 force constants in VASP, 2 runs (114 atoms): 346 to 650 s each on 16 vCPUs (AMD EPYC)."]}